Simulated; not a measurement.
{"formula": "HfZrS6", "space_group": "Pm", "property": "spin–orbit splittings at the band edges", "method": {"name": "r²SCAN with spin–orbit coupling", "program": "dft", "known_error": "In our tests on 11 semiconductors with no atom heavier than tellurium, r²SCAN's split-off energies were typically 5% under the measured ones (in Carrier and Wei, arXiv:cond-mat/0403409), while its gaps are usually too narrow, and its spin splittings have had only one test against measurement (Sakano et al., arXiv:1205.3005)."}, "notes": ["The bands, and so the gap, were made self-consistent with spin–orbit coupling, with no atom moved.", "Coordinates of k are in the reciprocal axes of the conventional cell.", "The remaining notes are on the crystal's structure and ground state.", "The gap in r²SCAN+rVV10 is typically 20 to 30% too narrow, by our tests."], "structure": {"cell": {"a": 5.125, "b": 3.616, "c": 9.001, "beta": 97.41}, "sites": [["Hf", "1a", 0, 0, 0], ["Zr", "1b", 0.4303, 0.5, 0.6905], ["S", "1a", 0.1865, 0, 0.516], ["S", "1a", 0.478, 0, 0.9007], ["S", "1a", 0.5898, 0, 0.5132], ["S", "1b", 0.2441, 0.5, 0.1722], ["S", "1b", 0.839, 0.5, 0.175], ["S", "1b", 0.9532, 0.5, 0.7931]], "relaxed_in": "r²SCAN+rVV10", "starting_structure": "a calculated one from the Materials Project"}, "values": {"r²SCAN_gap_without_the_coupling_eV": 1.43, "r²SCAN_gap_with_the_coupling_eV": 1.42, "valence_top_at": "near k = (0.21, 0, −0.04)", "conduction_bottom_at": "zone-boundary point k = (0, 0, 0.5)", "valence_spin_splitting_meV": 6, "conduction_spin_splitting_meV": 0, "conduction_spin_splitting_coefficient_α_eV_Å": "under 0.05"}, "ground_state": {"method": "r²SCAN+rVV10", "program": "dft", "energy_above_hull_meV_per_atom": 0, "magnetic_order": "none"}, "notes_on_the_results": {"notes": ["Without the coupling, neither edge is a threefold level that lies clear of the other bands, so no split-off energy is given.", "Spins at the valence edge: the band's two branches lie 6.4 meV apart. The edge is a valley away from the k-points at which time reversal makes them meet, so it has no linear coefficient. Of such points the band comes nearest to the edge at Γ, 37 meV lower, near which its branches part by 2αk, with α of 0.11 eV Å along [0 1 0] and next to nothing across it.", "Spins at the conduction edge: the band's two branches lie within 1 meV of each other. Near the zone-boundary point k = (0, 0, 0.5) they have no splitting that is linear in k, or one with a coefficient under 0.05 eV Å."]}, "run_times": {"this_property": ["r²SCAN single point, 2 runs (8 atoms): 8 s (60 k-points) and 20 s (252 k-points) on 4 vCPUs (AMD EPYC).", "r²SCAN single point with band energies, 3 runs (8 atoms, 60 k-points): from 12 s (bands at 27 k-points) to 24 s (bands at 125 k-points) on 4 vCPUs (AMD EPYC), summing to 49 s.", "r²SCAN+SOC single point with band energies (8 atoms, 60 k-points, with a search for the band edges over many further k-points): 21 s on 16 vCPUs (AMD EPYC).", "Together these used 11 vCPU-minutes."]}}